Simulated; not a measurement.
{"formula": "C8H18Cl2Cu2S2", "space_group": "P2_1/c", "property": "effective masses", "method": {"name": "r²SCAN+rVV10 without spin–orbit coupling or phonons, as the bare bands' conductivity masses, averaged over each edge's carriers at 300 K", "program": "The DFT code and BoltzTraP2 26.3.1"}, "notes": ["A carrier's mass is the harmonic mean over directions.", "The distance to the next band is the least at one k-point, among the states within 0.1 eV of the edge.", "A density-of-states mass gives the effective density of states at 300 K, and can lie under the conductivity mass where a band isn't parabolic.", "Coordinates of k are in the reciprocal axes of the conventional cell.", "The remaining notes are on the crystal's structure and ground state.", "r²SCAN binds monovalent Cu in halides too weakly against divalent Cu and the metal, by 0.3 to 0.5 eV for each Cu atom in our tests against measurement. So it makes the real CuCl, CuBr and CuI unstable, and halides with less Cu too stable.", "r²SCAN+rVV10 puts Cu's and Ag's filled d levels too high, so such a compound's gap is typically 0.6 to 1.1 eV too narrow, and can close."], "caution": "Some of these results are doubtful; see the notes after them.", "structure": {"cell": {"a": 8.848, "b": 6.625, "c": 11.463, "beta": 117.24}, "sites": [["Cu", "4e", 0.0118, 0.0306, 0.1492], ["C", "4e", 0.2356, 0.6263, 0.2216], ["C", "4e", 0.2901, 0.6424, 0.9447], ["C", "4e", 0.3483, 0.0376, 0.8104], ["C", "4e", 0.4407, 0.5502, 0.9348], ["H", "4e", 0.1352, 0.5641, 0.1309], ["H", "4e", 0.2285, 0.5298, 0.9784], ["H", "4e", 0.2755, 0.1411, 0.8394], ["H", "4e", 0.3057, 0.7375, 0.1952], ["H", "4e", 0.3279, 0.7297, 0.5122], ["H", "4e", 0.4026, 0.1235, 0.7574], ["H", "4e", 0.3968, 0.0603, 0.3551], ["H", "4e", 0.4528, 0.5247, 0.3983], ["H", "4e", 0.5118, 0.6657, 0.9124], ["S", "4e", 0.1186, 0.7316, 0.7903], ["Cl", "4e", 0.1833, 0.1303, 0.0533]], "relaxed_in": "r²SCAN+rVV10", "starting_structure": "a measured one from the Crystallography Open Database"}, "values": {"electron_mass_mₑ": 4.0, "electron_masses_by_direction_mₑ": {"at 20° from [101]": 2.6, "along b": 4.2, "at 4° from [10−1]": 7.4}, "electron_density_of_states_mass_mₑ": 6.8, "effective_density_of_conduction_states_at_300_K_per_cm3": 4.5e+20, "conduction_bottom_at": "near k = (0.17, 0, 0.3)", "distance_to_the_next_conduction_band_eV": 0.0, "hole_mass_mₑ": 4.2, "hole_masses_by_direction_mₑ": {"along b": 2.9, "at 11° from c": 5.2, "at 11° from the normal to the bc plane": 6.1}, "hole_density_of_states_mass_mₑ": 3.3, "effective_density_of_valence_states_at_300_K_per_cm3": 1.5e+20, "valence_top_at": "zone-boundary point k = (0.5, 0, 0)", "distance_to_the_next_valence_band_eV": 0.0}, "ground_state": {"method": "r²SCAN+rVV10", "program": "dft", "energy_above_hull_meV_per_atom": 32, "magnetic_order": "none"}, "notes_on_the_results": {"on_the_method": {"known_error": "We have no test on bands as narrow as its electrons' and holes', whose masses depend strongly on the functional, and whose real carriers often hop as small polarons."}}, "run_times": {"this_property": ["r²SCAN+rVV10 single point with band energies, 7 runs (64 atoms, 18 k-points): from 9 s (bands at 1 k-point) to 67 s (bands at 256 k-points) on 16 vCPUs (AMD EPYC), summing to 4.8 min.", "BoltzTraP2, band interpolation and Boltzmann transport (64 atoms, 11 bands, 543 irreducible k-points): 16 s on 4 vCPUs (AMD EPYC).", "Together these used 77 vCPU-minutes."]}}